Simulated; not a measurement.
{"formula": "SrCaAl2Si2N6", "space_group": "P1", "property": "Seebeck coefficient against doping and temperature", "of": {"carriers": "holes"}, "method": {"name": "Boltzmann equation at a constant relaxation time, on HSE06's bands with spin–orbit coupling, as our own script fitted them to its levels and r²SCAN's", "program": "The DFT code and BoltzTraP2 26.3.1", "known_error": "In our only tests with gaps over 1 eV in r²SCAN, on three oxides and TiCoSb, whose gaps reach 2.2 eV, it fell short of all 14 measured coefficients, typically by a third."}, "notes": ["BoltzTraP2 interpolated the bands from 497 k-points that symmetry leaves distinct, and misses further points near the edges by about 1 meV.", "Each mass is that of one parabolic band with as many holes and the same conductivity or Seebeck coefficient.", "The values without an axis are for grains of all orientations side by side. In so low a symmetry the axes are the conductivity's principal ones, which are found anew at each doping and temperature.", "While one sign of carrier conducts, the coefficient depends on how the relaxation time changes with energy, and not on its length. The second set of values has scattering in proportion to the density of states, which in doped crystals missed measurements by more, nearly always falling short, and sometimes had the wrong sign.", "The highest power factor is sought among the dopings of 10¹⁷ to 10²¹ per cm³ that give the coefficient the carriers' own sign, and leave the Fermi level within 0.5 eV of the gap.", "Doping only moves the Fermi level in the static crystal's bands, which is crude at 10²¹ per cm³. Phonon drag and polarons are left out, and whether the crystal can be so doped or so heated isn't calculated.", "The remaining notes are on the crystal's structure and ground state.", "The gap in r²SCAN is typically 20 to 30% too narrow, by our tests."], "structure": {"cell": {"a": 5.109, "b": 5.681, "c": 5.717, "alpha": 119.87, "beta": 90.1, "gamma": 90.16}, "sites": [["Sr", "1a", 0, 0, 0], ["Ca", "1a", 0.4976, 0.6258, 0.6131], ["Al", "1a", 0.0228, 0.3047, 0.6474], ["Al", "1a", 0.525, 0.3474, 0.9887], ["Si", "1a", 0.0177, 0.6563, 0.2974], ["Si", "1a", 0.5205, 0.994, 0.3427], ["N", "1a", 0.3559, 0.683, 0.2365], ["N", "1a", 0.3806, 0.23, 0.6487], ["N", "1a", 0.4995, 0.084, 0.0949], ["N", "1a", 0.8534, 0.9676, 0.419], ["N", "1a", 0.8781, 0.4379, 0.9872], ["N", "1a", 0.991, 0.5526, 0.5306]], "relaxed_in": "r²SCAN", "starting_structure": "a calculated one from the Materials Project"}, "values": {"net_doping_per_cm3": [1e+18, 1e+19, 1e+20, 1e+21], "seebeck_coefficient_microvolt_per_K": {"300 K": [568, 370, 180, 49], "600 K": [651, 453, 258, 94], "900 K": [703, 505, 308, 131]}, "seebeck_coefficient_with_scattering_by_density_of_states_microvolt_per_K": {"300 K": [532, 334, 147, 16], "600 K": [605, 407, 212, 40], "900 K": [648, 450, 253, 69]}, "seebeck_coefficient_by_axis_microvolt_per_K": {"best conducting": {"300 K": [565, 367, 177, 47], "600 K": [646, 448, 254, 87], "900 K": [694, 496, 299, 117]}, "second": {"300 K": [566, 369, 177, 45], "600 K": [646, 448, 253, 90], "900 K": [699, 500, 304, 128]}, "third": {"300 K": [597, 399, 204, 66], "600 K": [687, 489, 294, 132], "900 K": [753, 555, 358, 182]}}, "conductivity_over_relaxation_time_1e18_per_ohm_m_s": {"300 K": [0.022, 0.22, 2.2, 19], "600 K": [0.021, 0.21, 2.0, 17], "900 K": [0.018, 0.18, 1.8, 15]}, "conductivity_over_relaxation_time_by_axis_1e18_per_ohm_m_s": {"best conducting": {"300 K": [0.046, 0.46, 4.5, 36], "600 K": [0.041, 0.41, 4.0, 33], "900 K": [0.035, 0.35, 3.5, 28]}, "second": {"300 K": [0.015, 0.15, 1.5, 12], "600 K": [0.014, 0.14, 1.4, 11], "900 K": [0.012, 0.12, 1.2, 9.7]}, "third": {"300 K": [0.0057, 0.058, 0.62, 7.7], "600 K": [0.0068, 0.068, 0.7, 7.8], "900 K": [0.0073, 0.073, 0.74, 7.9]}}, "fermi_level_below_the_valence_band_top_eV": {"300 K": [-0.11, -0.05, 0.02, 0.19], "600 K": [-0.27, -0.15, -0.02, 0.17], "900 K": [-0.46, -0.28, -0.09, 0.14]}, "conductivity_mass_in_electron_masses": {"300 K": [1.3, 1.3, 1.3, 1.5], "600 K": [1.4, 1.4, 1.4, 1.6], "900 K": [1.5, 1.5, 1.6, 1.8]}, "seebeck_mass_in_electron_masses": {"300 K": [1.8, 1.8, 1.7, 1.7], "600 K": [1.7, 1.7, 1.7, 1.7], "900 K": [1.7, 1.7, 1.7, 1.7]}, "highest_power_factor_over_relaxation_time_1e10_W_per_m_K2_s": {"300 K": 7.3, "600 K": 18, "900 K": 27}, "doping_at_that_power_factor_per_cm3": {"300 K": 1e+20, "600 K": 4e+20, "900 K": 6e+20}, "seebeck_coefficient_at_that_power_factor_microvolt_per_K": {"300 K": 151, "600 K": 151, "900 K": 162}, "gap_of_these_bands_eV": 4.63}, "ground_state": {"method": "r²SCAN", "program": "dft", "energy_above_hull_meV_per_atom": 12, "magnetic_order": "none"}, "notes_on_the_results": {"notes": ["The bands are r²SCAN's, corrected by a fit to HSE06's own levels at 66 k-points. Near the edges the fit misses a point that is left out of it by about 3 meV, on average.", "The bands have a gap of 4.63 eV, against a gap of 3.77 eV in r²SCAN with spin–orbit coupling.", "Within 0.3 eV of their top, the valence bands have maxima at Γ (one valley)."]}, "run_times": {"this_property": ["r²SCAN+SOC single point with band energies, 7 runs (12 atoms, 64 k-points): from 10 s (bands at 12 k-points) to 41 s (bands at 170 k-points) on 16 vCPUs (AMD EPYC), summing to 2.7 min.", "Gaussian-process model of a hybrid's correction to the bands, 3 runs: 4 to 6 s each on 4 vCPUs (AMD EPYC), summing to 14 s.", "HSE06+SOC single point with band energies, 2 runs (12 atoms, 48 k-points, light settings): 73 s (bands at 18 k-points) and 82 s (bands at 22 k-points) on 16 vCPUs (AMD EPYC).", "BoltzTraP2, band interpolation and Boltzmann transport (12 atoms, 18 bands, 497 irreducible k-points): 19 s on 4 vCPUs (AMD EPYC).", "BoltzTraP2, band interpolation and search for valleys (12 atoms, 18 bands, 497 irreducible k-points): 10 s on 4 vCPUs (AMD EPYC).", "Together these used 87 vCPU-minutes."]}}